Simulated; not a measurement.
{"step": "CH2CH* + O* → CH2C* + OH*", "face": "Co(0001)", "about": "Part of a network of reactions for the thermal atomic layer deposition of Co on itself. The slab was cut from the crystal at rev-vdW-DF2's lattice (a = 2.478, c = 4.003 Å), and is 6.0 Å thick, with its lowest 50% of atoms held. It's a magnet in rev-vdW-DF2, with up to 1.7 μB on an atom, and the learned potentials that proposed its structures take no spin. In rev-vdW-DF2's tests of this slab with Cl, CO and an adatom, a finer k-mesh than the energies' moved an energy of adsorption by up to 0.02 eV (1.2%), a wider cell (where the site was the same) by 0.01 eV (0.7%), and more held layers by 0.02 eV (0.9%), where the percentages are of those energies' mean size. r²SCAN+rVV10 makes the clean slab a stronger magnet than rev-vdW-DF2 does (1.80 μB an atom against 1.67), and can stand apart on it: counted from CH₄ and H₂, it puts a C atom 0.67 eV higher, against at most 0.13 on the pure metals without spin.", "method": "Plane-wave PAW DFT in our DFT code. rev-vdW-DF2 made the structures and vibrations, from starts that learned potentials proposed, and r²SCAN+rVV10, optB88-vdW and RPBE are single points on those structures. optB88-vdW is close kin to rev-vdW-DF2, so their agreement shows little, and RPBE has no dispersion, so it binds large fragments too weakly. A star marks what is adsorbed. Each fragment is alone in its cell on a clean face, where a film that grows is crowded and rough. Energies are electronic, with no zero-point energy unless they say so. The slab is Co64, with its lowest 32 atoms held, in a cell of 0.85 nm² by 22.5 Å, with a dipole correction. Its k-mesh is 2×2 shifted for structures and 3×3 shifted for energies, which are extrapolated from a Gaussian smearing of 0.2 eV. Each energy had a search for lower electronic states. rev-vdW-DF2's also tested for a magnet, and the other methods have spin only where it found one. Wavenumbers are with the slab held still, so by the reduced mass the stretch of a bond to one of its atoms is too low, by up to about half where that atom is much the lighter. Reactants and products are each at their lowest found, and apart, from runs that aren't among those timed here. Atoms count as bonded within 1.22 times the sum of their covalent radii plus 0.1 Å, and hollows of different stacking aren't told apart.", "search": "The learned potential PET-MAD began 18 scans and 40 guesses with the bonds half made, and refined the lowest, which it also tried at 24 other places. Another learned potential climbed from 32 copies of the lowest tops. DFT tried 4 of the lowest paths, and a lower one may exist. Moves between sites and conformers are taken to be faster than the step. One calculator jumped between all these structures, which is the likely cause of any warning on its trajectory's energy.", "known_errors": ["Against 15 barriers of small molecules on Ru, Rh, Ir and NiAl, derived from measurements (three are those of functionals that match molecular beams, one of them RPBE), the mean absolute error was 0.41 eV (46% of the mean size) in rev-vdW-DF2, 0.50 (55%) in r²SCAN+rVV10, 0.35 (39%) in optB88-vdW and 0.16 (18%) in RPBE. On average rev-vdW-DF2 put the 7 from the gas 0.56 eV (77%) too low, the 5 splittings on the surface 0.29 eV (31%) too low and the 3 recombinations 0.28 eV (22%) too high. In rev-vdW-DF2, 29 differences between them of over 0.2 eV (0.87 on average) were 58% off, and 86% had the right sign. So rev-vdW-DF2 missed our pass mark (0.2 eV and 25%, with differences under 50% off and 85% right in sign). RPBE met it. Trends between faces are barely tested. No measured case had a halogen, a precursor or a large ligand, or was on Mo or a silicide.", "A random 162 steps were searched again on PET-MAD alone, about three times as hard and from another seed. In rev-vdW-DF2 its top was over 0.1 eV lower (about 14% of a typical barrier) in 24, and that much higher in 11. Only 10 of the lower ones were converged saddles that lead to the products, and those were at most 0.5 eV lower.", "As a test of the program alone, VASP made r²SCAN+rVV10 single points on the same structures for 1099 steps of smaller fragments without spin. Its barriers differed from our DFT code's by a mean 0.004 eV (0.6% of their mean size), and by at most 0.03."], "outcome": "The top is a saddle that was converged on DFT's forces, with a negative curvature along its mode. DFT relaxations from its two sides gave the structures before and after it. Those could stop at 0.05 eV/Å, so either may be a shelf and no true minimum.", "top_above_the_reactants_eV": {"rev-vdW-DF2": 1.01, "r²SCAN+rVV10": 0.97, "optB88-vdW": 1.06, "RPBE": 1.02, "range": "0.09 eV, 9% of their mean size (0.09 eV without RPBE)"}, "reaction_energy_eV": {"rev-vdW-DF2": 0.0, "r²SCAN+rVV10": -0.08, "optB88-vdW": -0.01, "RPBE": -0.03, "range": "0.08 eV, of values near zero (0.08 eV without RPBE)", "signs": "too near zero to tell"}, "rates": {"about": "By transition-state theory, at kT/h over the highest in free energy of the top and the two sides, with no tunnelling, diffusion or count of equivalent paths. Where two fragments meet, a constant is per site, and is to be multiplied by both coverages. The adsorbate's atoms vibrate harmonically on a rigid slab, with imaginary modes and those under 50 cm⁻¹ raised to that, which understates the entropy of what is loosely bound.", "°C": [200, 300, 400], "forward": {"rev-vdW-DF2_zero_point_change_to_the_top_eV": -0.12, "rev-vdW-DF2_prefactor_over_the_top_at_300_°C_per_s": "9.4e+12", "log10_rate_constant_per_s": {"rev-vdW-DF2": [3.4, 5.2, 6.4], "r²SCAN+rVV10": [3.9, 5.5, 6.7], "optB88-vdW": [2.9, 4.7, 6.0], "RPBE": [3.3, 5.0, 6.3], "range": [1.0, 0.8, 0.7], "range_without_RPBE": [1.0, 0.8, 0.7]}}, "backward": {"rev-vdW-DF2_zero_point_change_to_the_top_eV": -0.14, "rev-vdW-DF2_prefactor_over_the_top_at_300_°C_per_s": "4.9e+12", "log10_rate_constant_per_s": {"rev-vdW-DF2": [3.4, 5.0, 6.2], "r²SCAN+rVV10": [2.9, 4.6, 5.9], "optB88-vdW": [2.8, 4.5, 5.7], "RPBE": [2.9, 4.6, 5.8], "range": [0.6, 0.5, 0.5], "range_without_RPBE": [0.6, 0.5, 0.5]}}}, "in_rev-vdW-DF2": {"apart": {"CH2CH*": "C to 3 Co; H to 1 Co; C to 1 Co", "O*": "O to 3 Co", "CH2C*": "C to 3 Co; C to 1 Co", "OH*": "O to 3 Co"}, "along_the_path": {"before": {"eV_against_the_top_on_the_structures_mesh": -0.85, "parting_C1–H2_Å": 1.1, "forming_H2–O6_Å": 2.52, "bonded": "C to 2 Co (×2); H to 1 Co; O to 3 Co"}, "top": {"eV_against_the_top_on_the_structures_mesh": 0.0, "parting_C1–H2_Å": 1.41, "forming_H2–O6_Å": 1.31, "bonded": "C to 3 Co; H to 1 Co; C to 1 Co; O to 3 Co"}, "after": {"eV_against_the_top_on_the_structures_mesh": -0.78, "parting_C1–H2_Å": 2.97, "forming_H2–O6_Å": 0.97, "bonded": "C to 3 Co; C to 1 Co; O to 3 Co"}}, "at_the_top": {"bonds_to_the_slab_Å": {"C1–Co(s)": [1.9, 1.95, 2.0], "H2–Co(s)": [1.77], "C3–Co(s)": [2.14], "O6–Co(s)": [1.9, 1.9, 2.09]}, "own_bonds_Å": {"C1–C3": 1.4, "C3–H4": 1.09, "C3–H5": 1.1}, "bader_charge_e": -1.21, "bader_charges_e": {"C1": -0.58, "H2": 0.37, "C3": -0.12, "H4": 0.05, "H5": 0.05, "O6": -0.98}, "work_function_eV": {"clean": 5.21, "with_it": 4.95}, "d_band_centre_of_the_bonded_atoms_when_clean_eV": -1.39, "moment_of_the_cell_μB": {"clean": 106.89, "with_it": 105.51}, "largest_move_of_a_slab_atom_Å": 0.1, "wavenumbers_cm-1": "1496i 149 205 271 321 355 411 485 501 611 807 868 954 1243 1387 1423 2991 3064", "structure_Å": "C1 0.00 0.00 1.34; H2 -0.62 1.23 1.64; C3 0.98 -0.56 2.17; H4 0.86 -1.56 2.60; H5 1.68 0.09 2.72; O6 -1.36 2.26 1.33; Co(s) -1.23 -0.69 0.06; Co(s) 0.10 1.52 0.05; Co(s) 1.32 -0.64 0.06; Co(s) -2.53 1.50 0.05; Co(s) -1.20 3.69 0.09"}}, "run_times": ["a search for a fragment's poses with the learned potential PET-MAD (69 atoms): 123 s on 16 vCPUs (Intel Xeon).", "a search for a step's saddles with the learned potential PET-MAD (70 atoms): 1,304 s on 16 vCPUs (AMD EPYC).", "rev-vdW-DF2 search for a saddle and its ends in our DFT code, with the learned potential PET-MAD choosing the steps, 2 runs (70 atoms): 1,295 to 2,145 s each on 16 vCPUs (AMD EPYC, Intel Xeon).", "rev-vdW-DF2 relaxation of a slab in our DFT code (64 atoms): 82 s on 16 vCPUs (Intel Xeon).", "rev-vdW-DF2 single point on a slab in our DFT code, with a search for lower electronic states, 3 runs (64 to 70 atoms): 138 to 294 s each on 16 vCPUs (AMD EPYC, Intel Xeon).", "r²SCAN+rVV10 single point on a slab in our DFT code, with a search for lower electronic states, 2 runs (64 to 70 atoms): 241 to 314 s each on 16 vCPUs (AMD EPYC).", "optB88-vdW single point on a slab in our DFT code, with a search for lower electronic states, 2 runs (64 to 70 atoms): 277 to 299 s each on 16 vCPUs (AMD EPYC, Intel Xeon).", "RPBE single point on a slab in our DFT code, with a search for lower electronic states, 2 runs (64 to 70 atoms): 124 to 166 s each on 16 vCPUs (AMD EPYC, Intel Xeon).", "searches for saddles and their ends with a learned potential, and not DFT (70 atoms): 9 s on one shared H100.", "rev-vdW-DF2 force constants of an adsorbate by finite differences in our DFT code (70 atoms): 969 s on 16 vCPUs (AMD EPYC)."]}